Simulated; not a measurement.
{"formula": "CsNa2CrO4", "space_group": "I-42m", "property": "band gap", "method": {"name": "HSE06, without phonons or spin–orbit coupling", "program": "dft", "known_error": "In our tests on 44 magnetic insulators of 3d metals, HSE06 missed the measured gap, mostly an edge of absorption, by 0.7 eV on average, and was usually too wide."}, "notes": ["Whether the gap is direct is judged in the zone of the magnetic cell, which is twice as large as the crystal's primitive cell and folds its bands.", "Excitations within a partly filled d shell can absorb light far below this gap.", "The remaining notes are on the crystal's structure and ground state.", "r²SCAN+U can choose the wrong magnetic order, or give one to a crystal that really has none."], "values": {"band_gap_eV": 2.53, "gap_type": "indirect", "least_direct_gap_eV": 2.58, "sizes_of_the_largest_moments_within_atomic_spheres_μB": {"Cr": 0.8}}, "structure": {"cell": {"a": 5.855, "c": 7.715}, "sites": [["Cs", "2a", 0, 0, 0], ["Na", "4d", 0, 0.5, 0.25], ["Cr", "2b", 0, 0, 0.5], ["O", "8i", 0.165, 0.165, 0.3674]], "relaxed_in": "r²SCAN+U (U = 1 eV on Cr)", "starting_structure": "a calculated one from the Alexandria database"}, "ground_state": {"method": "r²SCAN+U", "program": "dft", "energy_above_hull_meV_per_atom": 27, "band_gap_eV": 0.75, "magnetic_order": "antiferromagnetic"}, "run_times": {"this_property": ["HSE06 single point (16 atoms, 32 k-points, spin-polarised): 13 s on 16 vCPUs (AMD EPYC)."]}}